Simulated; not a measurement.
{"formula": "LiInThCl6", "space_group": "P-31c", "property": "spin–orbit splittings at the band edges", "method": {"name": "r²SCAN with spin–orbit coupling", "program": "dft", "known_error": "In our tests on 11 semiconductors with no atom heavier than tellurium, r²SCAN's split-off energies were typically 5% under the measured ones (in Carrier and Wei, arXiv:cond-mat/0403409), while its gaps are usually too narrow, and its spin splittings have had only one test against measurement (Sakano et al., arXiv:1205.3005)."}, "notes": ["The bands, and so the gap, were made self-consistent with spin–orbit coupling, with no atom moved.", "The crystal has an inversion, which with time reversal keeps every level twofold, so no band's spins are split.", "The remaining notes are on the crystal's structure and ground state.", "The gap of a halide in r²SCAN+rVV10 is typically 25 to 35% too narrow, by our tests."], "structure": {"cell": {"a": 6.823, "c": 13.397}, "sites": [["Li", "2c", "1/3", "2/3", 0.25], ["In", "2b", 0, 0, 0], ["Th", "2d", "2/3", "1/3", 0.25], ["Cl", "12i", 0.0123, 0.3767, 0.1369]], "relaxed_in": "r²SCAN+rVV10", "starting_structure": "a calculated one from the Alexandria database"}, "values": {"r²SCAN_gap_without_the_coupling_eV": 3.42, "r²SCAN_gap_with_the_coupling_eV": 3.31, "valence_top_at": "Γ", "conduction_bottom_at": "Γ", "valence_spin_splitting_meV": 0, "valence_spin_splitting_coefficient_α_eV_Å": 0, "conduction_spin_splitting_meV": 0, "conduction_spin_splitting_coefficient_α_eV_Å": 0}, "ground_state": {"method": "r²SCAN+rVV10", "program": "dft", "energy_above_hull_meV_per_atom": 63, "magnetic_order": "none"}, "notes_on_the_results": {"notes": ["Without the coupling, neither edge is a threefold level that lies clear of the other bands, so no split-off energy is given."]}, "run_times": {"this_property": ["r²SCAN single point, 2 runs (18 atoms): 12 s (32 k-points) and 14 s (75 k-points) on 4 vCPUs (AMD EPYC).", "r²SCAN single point with band energies (18 atoms, 32 k-points, bands at 28 k-points): 7 s on 16 vCPUs (AMD EPYC).", "r²SCAN single point with band energies (18 atoms, 32 k-points, bands at 3 k-points): 11 s on 4 vCPUs (AMD EPYC).", "r²SCAN+SOC single point with band energies (18 atoms, 32 k-points, with a search for the band edges over many further k-points): 16 s on 16 vCPUs (Intel Xeon).", "Together these used 8.6 vCPU-minutes."]}}